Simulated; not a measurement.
{"formula": "MgPdF6", "space_group": "R-3", "property": "effective masses", "method": {"name": "r²SCAN without spin–orbit coupling or phonons, as the bare bands' conductivity masses, averaged over each edge's carriers at 300 K", "program": "The DFT code and BoltzTraP2 26.3.1"}, "notes": ["A carrier's mass is the harmonic mean over directions.", "The distance to the next band is the least at one k-point, among the states within 0.1 eV of the edge.", "Coordinates of k are in the reciprocal axes of the conventional cell.", "The remaining notes are on the crystal's structure and ground state.", "In our tests on compounds of Rh, Ir, Pd, Pt or Au with oxygen or a halogen, the gap in r²SCAN was typically 30 to 50% narrower than HSE06's, which may itself be too wide."], "caution": "Some of these results are doubtful; see the notes after them.", "values": {"electron_mass_mₑ": 7.9, "electron_masses_by_direction_mₑ": {"in the ab plane": 11, "along c": 5.1}, "electron_density_of_states_mass_mₑ": 16, "effective_density_of_conduction_states_at_300_K_per_cm3": 1.5e+21, "conduction_bottom_at": "zone-boundary point k = (0, 0.5, 1)", "distance_to_the_next_conduction_band_eV": 0.06, "hole_mass_mₑ": 4.4, "hole_masses_by_direction_mₑ": {"in the ab plane": 5.0, "along c": 3.6}, "hole_density_of_states_mass_mₑ": 10, "effective_density_of_valence_states_at_300_K_per_cm3": 8.1e+20, "valence_top_at": "zone-boundary point k = (0, 0.5, 1)", "distance_to_the_next_valence_band_eV": 0.11}, "structure": {"cell": {"a": 4.954, "c": 13.546}, "sites": [["Mg", "3a", 0, 0, 0], ["Pd", "3b", 0, 0, 0.5], ["F", "18f", 0.009, 0.3635, 0.2488]], "relaxed_in": "r²SCAN", "starting_structure": "a measured one from the Crystallography Open Database"}, "ground_state": {"method": "r²SCAN", "program": "dft", "energy_above_hull_meV_per_atom": 0, "magnetic_order": "none"}, "notes_on_the_results": {"notes": ["The gap of these bands, 2.45 eV, is well under HSE06's with spin–orbit coupling, 4.22, so their edges may be other states than the real ones, or have other shapes."], "on_the_method": {"known_error": "We have no test on bands as narrow as its electrons' and holes', whose masses depend strongly on the functional, and whose real carriers often hop as small polarons."}}, "run_times": {"this_property": ["r²SCAN single point with band energies, 3 runs (8 atoms, 100 k-points): from 3 s (bands at 36 k-points) to 16 s (bands at 274 k-points) on 4 vCPUs, summing to 23 s.", "r²SCAN single point with band energies, 2 runs (8 atoms, 100 k-points, bands at 320 k-points): 4 to 6 s each on 16 vCPUs.", "BoltzTraP2, band interpolation and Boltzmann transport (8 atoms, 5 bands, 404 irreducible k-points): 11 s on 4 vCPUs (Intel Xeon).", "Together these used 4.9 vCPU-minutes."]}}